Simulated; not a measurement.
{"formula": "GdOs2B2", "space_group": "Fddd", "property": "electric field gradients and quadrupole couplings", "method": {"name": "r²SCAN", "program": "dft", "known_error": "These runs use the DFT code's usual PAW data, as the ground state did."}, "notes": ["The gradients are for atoms at rest. Vzz is the tensor's principal value of largest size. A coupling is the size of eQVzz/h, for the isotope's tabulated quadrupole moment Q (Stone, IAEA, INDC(NDS)-0833, 2021).", "Spin–orbit coupling is left out, which can move the gradients at and beside Gd and Os. In our tests it moved some heavy elements' by next to nothing, and Bi's in Bi₂Se₃ by over half.", "The gradient at Gd is less sure than the known error says: in our tests on three metals, Gd's was 0.4 to 1.6 times the measured one.", "We haven't compared a gradient at Os with measurement, so the known error doesn't cover it.", "The gradients are those of the magnetic state, whose order, uneven filling of the orbitals or slight distortion can give a site a gradient or an asymmetry that the structure's symmetry forbids. Where it makes a site's atoms differ, the largest is given. An NQR line leaves out the hyperfine field of that order, which would split it.", "The remaining notes are on the crystal's structure and ground state.", "r²SCAN can choose the wrong magnetic order in a metal."], "caution": "Some of these results are doubtful; see the notes after them.", "structure": {"origin_choice": 2, "cell": {"a": 6.674, "b": 8.958, "c": 9.835}, "sites": [["Gd", "8a", 0.125, 0.125, 0.125], ["Os", "16g", 0.125, 0.125, 0.4867], ["B", "16f", 0.125, 0.4359, 0.125]], "relaxed_in": "r²SCAN", "starting_structure": "a calculated one from the Materials Project"}, "values": {"sites": {"Gd": {"Vzz_1e21_V_per_m2": -12.8, "asymmetry": 0.56, "isotope": "155Gd", "quadrupole_coupling_size_MHz": 393, "highest_NQR_line_MHz": 207}, "Os": {"Vzz_1e21_V_per_m2": 32.1, "asymmetry": 0.65, "Vzz_axis": "at 62° to its shortest bond (to B)", "isotope": "189Os", "quadrupole_coupling_size_MHz": 668, "highest_NQR_line_MHz": 356}, "B": {"Vzz_1e21_V_per_m2": -1.31, "asymmetry": 0.61, "isotope": "11B", "quadrupole_coupling_size_MHz": 1.29, "highest_NQR_line_MHz": 0.683}}}, "ground_state": {"method": "r²SCAN", "program": "dft", "energy_above_hull_meV_per_atom": 0, "magnetic_order": "ferromagnetic", "kind_of_order_is_decided_in_this_method": false}, "notes_on_the_results": {"notes": ["By Löwdin's projections in the DFT code, Os's d orbitals hold 6.93 electrons, and dxy + dx²−y² − (dxz + dyz)/2 − dz² is −0.20, with z along the axis of Vzz. These counts move charge from anions to cations, so they compare only between sites with like neighbours, and to about 0.03 electron. A positive imbalance makes Vzz more positive, but uneven p orbitals, which aren't counted, often outweigh it.", "At Gd and B, a coarser mesh of k-points may change the gradient by up to a quarter, or by 0.04 × 10²¹ V/m² where it is small.", "The remaining notes are on the crystal's structure and ground state.", "The magnetic order is undecided, since the lowest states are too close to rank with confidence."]}, "run_times": {"this_property": ["r²SCAN single point with electric field gradients (10 atoms, 2,835 k-points, spin-polarised): 87 s on 16 vCPUs (Intel Xeon).", "r²SCAN single point with electric field gradients on a coarser k-mesh as a check (10 atoms, 1,372 k-points, spin-polarised): 57 s on 16 vCPUs (Intel Xeon).", "r²SCAN single point (10 atoms, 576 k-points, spin-polarised): 35 s on 16 vCPUs (AMD EPYC).", "Together these used 48 vCPU-minutes."]}}